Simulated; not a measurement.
{"film": "amorphous Si₂N₂O", "guest": "Co", "method": "Plane-wave PAW DFT in our DFT code, at Γ, in fixed periodic cells with one added atom of the guest. Many starts were proposed by a learned potential, and r²SCAN found every structure here, with a cutoff of 330 eV, coarse grids and a held total spin. Energies are single points at those structures, with a free spin and the program's search for lower electronic states, in r²SCAN, r²SCAN+rVV10 and PBEsol at 570 eV, and in HSE06 and DD-PBE0 at 510 eV. (The cutoffs are smooth, and the program's warnings quote their upper ends, 10% higher.) Another method may prefer another site, spin or path than r²SCAN's. DD-PBE0 is PBE0 with 1/ε∞ of exact exchange, here 0.3. A full shell with a wide gap was tested for a magnetic state only in r²SCAN. There is no spin–orbit coupling, and no thermal or zero-point term. A cell's highest filled and lowest empty Kohn–Sham levels are given where they lie at the guest, shifted for its images, which can put them outside the gap.", "cells": "The film is modelled by 6 periodic cells, with no surface, which were chosen from 32 for a low energy, a wide gap and few dangling bonds. First the learned potential PET-MAD-S 1.6 quenched 1 from the melt at a median rate of about 60 K/ps, with springs to keep hot anions from pairing; learned NEP potentials quenched 5 from the melt at a median rate of about 4 K/ps and a chosen density, with springs against gas molecules, and the learned PET-MAD-S 1.6 annealed those. r²SCAN, in an earlier build of our DFT code, then aged each by keeping whichever of over 100 local disturbances lowered it, and r²SCAN+rVV10 relaxed it to zero stress. This record uses 3 of them.", "check_against_measurements": "We found no measured energy of solution or charge level to check these against. Ten ions' bonds in silica, two silicate glasses and As₂Se₃ were a mean of 3.7% from those in X-ray absorption, and mostly too long, which missed our mark of 3%. The measured ions have compensating charges nearby, which these lack, and six are in a glass of another composition.", "known_errors": "Cells scatter by a median 0.14 eV, and in 10 trials another seed's first search moved the stablest energy by a mean of 0.15 eV (each about 6% of a typical one), and at worst by 0.65 eV. In cells four times as large, 9 energies at charge +1 moved by a mean of 0.02 eV (about 1%), 16 at +2 by 0.10 eV (2%), and 10 at higher charges by 0.25 eV (5%), and at worst by 0.53 eV. About a tenth of charged sites have a potential that is centred away from the guest, and can be further off. VASP's r²SCAN, at the same structures, differed from 21 energies of solution by a mean of 0.04 eV (1.5%). A search twice as hard found a site over 0.1 eV lower for 16 of 81 charges, and ended that much higher for 3. Real films have rarer and deeper sites, and other defects, than a few small cells do, and their density may differ.", "film_alone": {"atoms_in_a_cell": {"N": 44, "O": 22, "Si": 44}, "density_g_per_cm3": 2.84, "r²SCAN_permittivity_at_Γ_as_a_median_of_three_cells": {"static": 6.3, "optical": 3.3}, "gap_at_Γ_eV": {"r²SCAN": 3.74, "r²SCAN+rVV10": 3.68, "PBEsol": 3.19, "HSE06": 4.68, "DD-PBE0": 5.89}, "flaws_summed_over_these_cells": {"O with 3 bonds": 1, "Si with 5 bonds": 1, "N with 4 bonds": 1, "N with 2 bonds": 1}}, "definitions": "An energy of solution is that of moving one atom from its own crystal (ferromagnetic hcp Co, relaxed in each semilocal method on a dense mesh), or from the vacuum, to the lowest site found in a cell. Any electrons go to or from the middle of that method's gap. A real contact sets another Fermi level, and each eV higher adds the charge × 1 eV, so a negative energy needn't mean that the metal dissolves. A charge is the whole cell's, and needn't be the guest's oxidation state. Its images are corrected by Kumagai and Oba's scheme. Charges from −1 to +3 were tried. A learned potential relaxed over 100 starts in a cell, in its voids and its bonds, and at each charge r²SCAN relaxed the lowest few and some others. In cell 3 r²SCAN also started from low sites found there for Cu. The guest replaces no atom, so a slow reaction with the film could end lower. A charge has values only if r²SCAN leaves no loose electron, hole or spin in the film in at least half of the cells, though the film's own bonds may take up or give a pair of electrons. A level under 0 or over the gap lies in a band. Two of the film's atoms count as bonded up to 0.33 Å over their covalent radii's sum, unless both are Si, Ge, B or P and they share two or more N, O or C neighbours. A bond is listed as broken or made only if their distance also changes by over 0.5 Å, and a metal's contacts with metals, Si or Ge aren't listed.", "stablest_charge_at_mid-gap": {"r²SCAN": "0", "r²SCAN+rVV10": "0", "PBEsol": "0", "HSE06": "0", "DD-PBE0": "+1"}, "its_mean_energy_of_solution_eV": {"from_its_crystal": {"r²SCAN": 1.73, "r²SCAN+rVV10": 1.67, "PBEsol": 2.24}, "from_the_free_atom": {"r²SCAN": -2.9, "r²SCAN+rVV10": -3.23, "PBEsol": -3.58, "HSE06": -2.04, "DD-PBE0": -1.93}}, "references'_moments_μB": {"the_free_atom": 3.0, "an_atom_of_its_crystal": {"r²SCAN": 1.8, "r²SCAN+rVV10": 1.7, "PBEsol": 1.6}}, "mean_charge_levels_over_the_valence_edge_eV": {"r²SCAN": {"+2/+1": 0.48, "+1/0": 1.49, "0/−1": 2.5}, "r²SCAN+rVV10": {"+2/+1": 0.48, "+1/0": 1.49, "0/−1": 2.5}, "PBEsol": {"+2/+1": 0.06, "+1/0": 1.16, "0/−1": 1.96}, "HSE06": {"+2/+1": 1.34, "+1/0": 2.31, "0/−1": 3.3}, "DD-PBE0": {"+2/+1": 2.08, "+1/0": 2.99, "0/−1": 4.04}}, "methods_agree_on": {"the_stablest_charge": false, "the_sign_from_its_crystal": true, "the_sign_from_the_free_atom": true}, "by_charge": {"−1": {"mean_from_its_crystal_eV": {"r²SCAN": 2.36, "r²SCAN+rVV10": 2.32, "PBEsol": 2.61}, "mean_from_the_free_atom_eV": {"r²SCAN": -2.27, "r²SCAN+rVV10": -2.57, "PBEsol": -3.21, "HSE06": -1.07, "DD-PBE0": -0.78}, "r²SCAN_lowest_sites": {"cell 1": {"from_its_crystal_eV": 2.47, "charge_correction_in_that_eV": 0.23, "film's_bonds_changed": "none", "neighbours_Å": "N 1.96, N 2.03, Si 2.08, Si 2.18", "guest's_Bader_charge_e": -0.36, "cell's_moment_μB": 0, "highest_filled_level": {"over_the_film's_valence_edge_eV": 2.43, "share_on_the_guest": 0.85}, "atoms_within_3.6_Å_of_the_guest_xyz": "N -1.26 -1.28 -0.78; N 1.58 1.27 -0.01; Si 0.75 0.72 -1.80; Si -2.11 0.49 -0.25; O -0.35 0.10 2.70; Si -0.52 -1.58 -2.35; N 2.19 -0.37 1.96; N -2.14 1.79 1.08; N -0.25 -0.05 -3.03; Si 2.98 0.58 0.71; N 0.45 2.43 -1.95; Si 1.13 2.91 -0.44; Si 1.16 0.64 2.89; Si -1.71 -2.77 -0.08; O 2.24 0.12 -2.41; N 0.99 -2.39 -2.12; O -0.47 -3.30 0.85; N -3.32 -0.38 0.81"}, "cell 2": {"from_its_crystal_eV": 2.64, "charge_correction_in_that_eV": 0.21, "film's_bonds_changed": {"broken": {"Si–N": 2}, "made": {"Si–N": 1}}, "neighbours_Å": "N 2.01, O 2.02, Si 2.20", "guest's_Bader_charge_e": 0.38, "cell's_moment_μB": 2.0, "guest's_Hirshfeld_moment_μB": 1.79, "highest_filled_level": {"over_the_film's_valence_edge_eV": 2.07, "share_on_the_guest": 0.38}, "lowest_empty_level": {"over_the_film's_valence_edge_eV": 4.0, "share_on_the_guest": 0.8}, "atoms_within_3.6_Å_of_the_guest_xyz": "N -0.03 1.29 -1.53; O -1.67 -0.84 0.76; Si 1.04 0.75 1.79; Si -2.40 0.32 -0.23; Si 1.43 0.71 -2.30; Si -1.05 0.41 -2.71; N 2.56 -0.18 1.49; N -2.17 2.05 -0.06; N -2.38 -0.30 -1.85; N 2.72 -0.08 -1.38; Si -0.82 2.78 -0.95; N 0.71 -0.54 3.07; N 0.37 -0.40 -3.20; Si -2.30 -2.10 1.56; Si 3.59 0.05 0.17"}, "cell 3": {"from_its_crystal_eV": 1.96, "charge_correction_in_that_eV": 0.22, "film's_bonds_changed": {"broken": {"Si–O": 1}, "made": {"Si–O": 1}}, "neighbours_Å": "N 2.01, N 2.21, Si 2.29, Si 2.44, N 2.47", "guest's_Bader_charge_e": 0.36, "cell's_moment_μB": 2.0, "guest's_Hirshfeld_moment_μB": 1.86, "highest_filled_level": {"over_the_film's_valence_edge_eV": 1.76, "share_on_the_guest": 0.44}, "atoms_within_3.6_Å_of_the_guest_xyz": "N -1.99 -0.29 0.07; N 0.14 1.03 1.95; Si 0.23 -1.74 -1.48; Si -0.62 2.05 -1.17; N 1.08 2.18 -0.45; Si -2.20 -0.47 -1.58; N -1.53 0.98 -2.22; Si 0.99 2.38 1.29; N 0.70 -2.87 -0.23; O -1.58 2.55 0.06; O -0.81 -2.16 2.03; Si 0.62 -2.71 1.48; Si 0.76 -0.15 3.06; N -1.49 -1.93 -2.15; Si -3.15 0.01 1.20; N 1.58 -1.60 2.51; Si -1.28 1.37 3.07"}}}, "0": {"mean_from_its_crystal_eV": {"r²SCAN": 1.73, "r²SCAN+rVV10": 1.67, "PBEsol": 2.24}, "mean_from_the_free_atom_eV": {"r²SCAN": -2.9, "r²SCAN+rVV10": -3.23, "PBEsol": -3.58, "HSE06": -2.04, "DD-PBE0": -1.88}, "r²SCAN_lowest_sites": {"cell 1": {"from_its_crystal_eV": 1.88, "film's_bonds_changed": "none", "neighbours_Å": "N 2.04, N 2.08, Si 2.17, Si 2.37, N 2.48", "guest's_Bader_charge_e": 0.18, "cell's_moment_μB": 1.0, "guest's_Hirshfeld_moment_μB": 1.18, "highest_filled_level": {"over_the_film's_valence_edge_eV": 1.5, "share_on_the_guest": 0.84}, "lowest_empty_level": {"over_the_film's_valence_edge_eV": 3.31, "share_on_the_guest": 0.8}, "atoms_within_3.6_Å_of_the_guest_xyz": "N -1.32 -1.27 -0.89; N 1.71 1.16 -0.17; Si 0.86 0.63 -1.90; Si -2.31 0.21 -0.49; N -1.86 1.42 0.82; O -0.25 -0.12 2.57; N 2.27 -0.51 1.83; Si -0.50 -1.67 -2.47; Si 1.24 0.48 2.77; N -0.19 -0.14 -3.11; Si 1.24 2.81 -0.57; N 0.51 2.32 -2.05; Si 3.08 0.42 0.60; Si -1.71 -2.84 -0.20; O 2.30 -0.02 -2.51; N 0.98 -2.46 -2.14; O -0.42 -3.33 0.67; Si -1.41 3.12 0.83; N -3.42 -0.53 0.66; N 0.28 3.49 0.79"}, "cell 2": {"from_its_crystal_eV": 1.46, "film's_bonds_changed": {"broken": {"Si–N": 1, "Si–O": 3}, "made": {"Si–N": 1, "Si–Si": 1}}, "neighbours_Å": "O 1.84, O 1.90, N 1.99", "cell's_moment_μB": 3.0, "guest's_Hirshfeld_moment_μB": 2.61, "highest_filled_level": {"over_the_film's_valence_edge_eV": 0.68, "share_on_the_guest": 0.77}, "lowest_empty_level": {"over_the_film's_valence_edge_eV": 2.72, "share_on_the_guest": 0.82}, "atoms_within_3.6_Å_of_the_guest_xyz": "O -0.20 -0.60 1.73; O -0.16 0.50 -1.82; N 1.91 -0.49 -0.21; Si 0.46 -0.47 -2.91; Si 2.67 0.39 -1.37; N -2.83 0.92 -0.79; O 0.78 -1.94 -2.31; Si -0.47 -1.99 2.48; Si 3.01 -0.91 1.01; N 2.32 2.10 -1.43; O 2.67 -0.01 2.32; N -1.23 3.34 0.01; Si -3.54 0.00 0.53; N 0.73 -3.50 0.06; N -2.90 -0.55 2.03"}, "cell 3": {"from_its_crystal_eV": 1.83, "film's_bonds_changed": {"broken": {"Si–N": 1}}, "neighbours_Å": "N 1.92, O 1.92, Si 2.11, O 2.15", "guest's_Bader_charge_e": 0.16, "cell's_moment_μB": 1.0, "guest's_Hirshfeld_moment_μB": 1.06, "highest_filled_level": {"over_the_film's_valence_edge_eV": 0.72, "share_on_the_guest": 0.82}, "lowest_empty_level": {"over_the_film's_valence_edge_eV": 2.94, "share_on_the_guest": 0.74}, "atoms_within_3.6_Å_of_the_guest_xyz": "N -1.75 -0.72 -0.28; O 1.74 0.78 -0.25; Si -0.83 1.34 -1.41; O 0.45 0.28 2.09; O 0.12 -2.65 -0.03; Si 2.63 -0.60 -0.11; Si -1.46 -2.30 0.13; Si -2.72 0.47 0.32; N -2.11 1.94 -0.37; O 2.13 -1.68 -1.23; Si -0.81 1.08 2.76; O -1.44 0.53 -2.68; Si 1.88 2.07 -1.42; N 2.58 -1.11 1.56; N 0.30 2.37 -2.18; N -2.41 0.34 2.26; Si 1.90 -0.10 2.77; O -0.69 2.54 2.16; Si 1.21 -3.02 -1.18; O -1.88 -2.42 1.68"}}}, "+1": {"mean_from_its_crystal_eV": {"r²SCAN": 2.11, "r²SCAN+rVV10": 2.02, "PBEsol": 2.68}, "mean_from_the_free_atom_eV": {"r²SCAN": -2.52, "r²SCAN+rVV10": -2.87, "PBEsol": -3.14, "HSE06": -2.0, "DD-PBE0": -1.93}, "r²SCAN_lowest_sites": {"cell 1": {"from_its_crystal_eV": 2.1, "charge_correction_in_that_eV": 0.29, "film's_bonds_changed": "none", "neighbours_Å": "N 2.07, N 2.09, N 2.36, Si 2.40", "guest's_Bader_charge_e": 0.72, "cell's_moment_μB": 2.0, "guest's_Hirshfeld_moment_μB": 1.93, "highest_filled_level": {"over_the_film's_valence_edge_eV": -0.17, "share_on_the_guest": 0.85}, "lowest_empty_level": {"over_the_film's_valence_edge_eV": 2.44, "share_on_the_guest": 0.82}, "atoms_within_3.6_Å_of_the_guest_xyz": "N -1.76 -0.67 -0.88; N 1.29 1.61 -0.36; N 1.65 -0.04 1.68; Si 0.57 1.18 -2.01; O -0.77 0.44 2.58; Si 2.63 0.91 0.53; N 0.53 -1.87 -2.07; Si -0.96 -1.12 -2.48; O -0.88 -2.69 0.65; Si 0.73 0.98 2.74; Si -2.87 0.73 -0.48; Si -2.20 -2.26 -0.20; N -2.41 1.91 0.79; N -0.60 0.40 -3.09; O 1.94 0.48 -2.63; Si 0.74 3.32 -0.62; N 0.02 2.81 -2.10"}, "cell 2": {"from_its_crystal_eV": 1.92, "charge_correction_in_that_eV": 0.29, "film's_bonds_changed": "none", "neighbours_Å": "O 2.00, N 2.02, N 2.20, O 2.33", "guest's_Bader_charge_e": 0.8, "cell's_moment_μB": 2.0, "guest's_Hirshfeld_moment_μB": 1.9, "highest_filled_level": {"over_the_film's_valence_edge_eV": 1.54, "share_on_the_guest": 0.86}, "atoms_within_3.6_Å_of_the_guest_xyz": "O 0.45 -1.77 -0.81; N -1.50 0.98 0.93; N 2.12 0.06 -0.58; O -0.58 1.52 -1.67; Si -1.68 2.04 -0.54; O 1.77 0.73 1.98; Si 2.31 -1.80 -0.73; Si 2.80 0.95 0.76; Si -3.05 0.21 0.46; Si -1.31 1.58 2.58; Si 2.53 0.68 -2.08; N -3.17 1.25 -0.88; Si 0.39 -2.93 -1.97; Si -0.12 1.43 -3.27; N -3.31 -1.41 0.06"}, "cell 3": {"from_its_crystal_eV": 2.3, "charge_correction_in_that_eV": 0.3, "film's_bonds_changed": "none", "neighbours_Å": "N 1.91, N 2.05, N 2.31, Si 2.38", "guest's_Bader_charge_e": 0.65, "cell's_moment_μB": 2.0, "guest's_Hirshfeld_moment_μB": 1.85, "highest_filled_level": {"over_the_film's_valence_edge_eV": -0.03, "share_on_the_guest": 0.88}, "lowest_empty_level": {"over_the_film's_valence_edge_eV": 2.29, "share_on_the_guest": 0.7}, "atoms_within_3.6_Å_of_the_guest_xyz": "N -1.82 -0.56 -0.14; N 0.25 0.87 1.84; N 1.16 1.91 -0.59; Si -0.51 1.90 -1.35; Si 1.09 2.19 1.15; Si -2.05 -0.71 -1.79; O -1.52 2.37 -0.14; N -1.28 0.74 -2.40; Si 0.86 -0.33 2.93; O -0.75 -2.38 1.86; Si -3.02 -0.23 0.99; N 0.77 -3.14 -0.35; Si 0.70 -2.88 1.37; Si -1.21 1.15 2.92; N 1.67 -1.77 2.32; Si 0.12 -2.98 -1.90; N -1.43 -2.28 -2.31; N -2.68 1.13 2.05"}}}, "+2": {"mean_from_its_crystal_eV": {"r²SCAN": 3.5, "r²SCAN+rVV10": 3.38, "PBEsol": 4.21}, "mean_from_the_free_atom_eV": {"r²SCAN": -1.13, "r²SCAN+rVV10": -1.51, "PBEsol": -1.61, "HSE06": -1.01, "DD-PBE0": -1.07}, "r²SCAN_lowest_sites": {"cell 1": {"from_its_crystal_eV": 3.89, "charge_correction_in_that_eV": 1.18, "film's_bonds_changed": "none", "neighbours_Å": "O 1.98, O 2.00, N 2.05, N 2.25", "guest's_Bader_charge_e": 1.31, "cell's_moment_μB": 3.0, "guest's_Hirshfeld_moment_μB": 2.62, "lowest_empty_level": {"over_the_film's_valence_edge_eV": 0.27, "share_on_the_guest": 0.9}, "atoms_within_3.6_Å_of_the_guest_xyz": "O 0.20 -1.61 1.14; O -0.10 1.98 0.26; N -2.00 0.41 0.13; N -1.00 -1.59 -1.24; Si -1.08 -2.45 0.38; Si -2.32 -0.40 -1.44; Si -1.87 2.13 0.13; O 1.65 -1.23 -2.16; N -1.58 0.49 -2.67; Si 0.24 -1.88 -2.66; Si 0.56 2.88 1.54; Si -3.31 -0.57 0.76; Si 0.98 -2.20 2.54; N -2.54 -2.05 1.30"}, "cell 2": {"from_its_crystal_eV": 3.1, "charge_correction_in_that_eV": 1.15, "film's_bonds_changed": {"broken": {"Si–O": 2}, "made": {"Si–N": 1}}, "neighbours_Å": "O 1.87, N 2.05, N 2.10, O 2.43, O 2.45", "guest's_Bader_charge_e": 1.33, "cell's_moment_μB": 3.0, "guest's_Hirshfeld_moment_μB": 2.64, "lowest_empty_level": {"over_the_film's_valence_edge_eV": 0.49, "share_on_the_guest": 0.83}, "atoms_within_3.6_Å_of_the_guest_xyz": "O -0.34 -1.42 -1.17; N -1.55 1.11 0.74; N 1.98 -0.05 -0.71; O 1.53 1.03 1.58; O -0.58 1.62 -1.75; Si -1.76 2.21 -0.72; Si 2.72 1.10 0.44; Si 2.57 -1.71 -0.71; Si -3.16 0.41 0.29; Si 2.13 -0.13 -2.46; Si -1.38 1.74 2.41; Si 0.17 -2.59 -2.11; N -3.35 -1.22 -0.09"}, "cell 3": {"from_its_crystal_eV": 3.51, "charge_correction_in_that_eV": 1.07, "film's_bonds_changed": {"broken": {"Si–N": 1}, "made": {"Si–O": 1}}, "neighbours_Å": "N 1.87, N 1.98, N 2.04, O 2.47", "guest's_Bader_charge_e": 1.13, "cell's_moment_μB": 3.0, "guest's_Hirshfeld_moment_μB": 2.5, "highest_filled_level": {"over_the_film's_valence_edge_eV": -1.45, "share_on_the_guest": 0.54}, "lowest_empty_level": {"over_the_film's_valence_edge_eV": 0.56, "share_on_the_guest": 0.74}, "atoms_within_3.6_Å_of_the_guest_xyz": "N -1.82 -0.04 -0.45; N 0.90 -1.66 -0.60; N 0.38 1.33 1.50; O -0.62 -1.80 1.57; Si 0.86 -2.23 1.01; Si -1.93 -0.10 -2.12; Si 1.02 0.19 2.68; N 1.33 2.43 -0.95; O -1.26 2.71 -0.38; Si 0.32 -2.17 -2.07; Si -0.29 2.50 -1.68; Si 1.24 2.67 0.81; Si -2.98 0.26 0.71; N 1.81 -1.29 2.14; N -1.06 1.32 -2.66; Si -1.10 1.63 2.63; N -1.25 -1.65 -2.64; N -0.49 0.28 3.46; N -2.59 1.60 1.77"}}}}, "charges_with_no_value": {"+3": "In r²SCAN a hole lies in the film, or in a new bond between its anions, in most or all of the cells."}, "doubts": ["Some of these results are doubtful; see the notes after them."], "notes_on_the_results": {"doubts": ["At charge −1 in cell 2, a site that was lower only by the film's own settling was passed over.", "At charge −1 in cell 3, the guest binds to or undoes a flaw of the cell's own (N with 2 bonds), which may hold some of the charge, and may be rarer in a real film.", "At charge −1, the cells' sites rank quite differently in PBEsol, HSE06 and DD-PBE0 than in r²SCAN, so the mean there is probably too high, and its levels unsure.", "At charge 0 in cell 2, the guest binds to or undoes a flaw of the cell's own (O with 3 bonds, Si with 5 bonds), which may hold some of the charge, and may be rarer in a real film.", "At charge 0 in cell 2, the film ends 0.26 eV lower in r²SCAN once the guest is taken out again, and that gain isn't counted.", "At charge 0, the cells' sites rank quite differently in PBEsol and DD-PBE0 than in r²SCAN, so the mean there is probably too high, and its levels unsure.", "At charge +1 in cell 3, the guest binds to or undoes a flaw of the cell's own (N with 2 bonds), which may hold some of the charge, and may be rarer in a real film.", "At charge +2 in cell 2, the guest binds to or undoes a flaw of the cell's own (O with 3 bonds, Si with 5 bonds), which may hold some of the charge, and may be rarer in a real film.", "At charge +2 in cell 2, the film ends 0.26 eV lower in r²SCAN once the guest is taken out again, and that gain isn't counted.", "At charge +2 in cell 3, the guest binds to or undoes a flaw of the cell's own (N with 2 bonds), which may hold some of the charge, and may be rarer in a real film."]}, "run_times": ["the guest's starting places, by geometry alone, 3 runs: 15 to 16 s each on 4 vCPUs (Intel Xeon).", "relaxations with a learned potential, and not DFT, 30 runs (111 atoms): 3 to 24 s each on one shared H100.", "relaxations at each charge, in r²SCAN at the searches' cutoff, in our DFT code, 3 runs (111 atoms): 6,815 to 9,056 s each on 16 vCPUs (Intel Xeon).", "single points in r²SCAN, then r²SCAN+rVV10, then PBEsol, with the search for lower states, in our DFT code, 15 runs (110 to 111 atoms): 54 to 1,251 s each on 8 vCPUs (AMD EPYC, AMD EPYC 9755, Intel Xeon).", "single points in HSE06, then DD-PBE0, with the search for lower states, in our DFT code, 3 runs (110 atoms): 12 to 15 s each on one H200.", "relaxations of the film with the guest taken out, in r²SCAN at the searches' cutoff, in our DFT code, 5 runs (110 atoms): 131 to 1,213 s each on 4 vCPUs (AMD EPYC 9755, Intel Xeon).", "single points in HSE06, then DD-PBE0, with the search for lower states, in our DFT code, 11 runs (111 atoms): 29 to 49 s each on one H100.", "relaxations at each charge, in r²SCAN at the searches' cutoff, in our DFT code, 5 runs (111 atoms): 119 to 3,140 s each on 4 vCPUs (AMD EPYC 9755, Intel Xeon).", "single points in r²SCAN, with the search for lower states, in our DFT code, 3 runs (110 atoms): 61 to 136 s each on 8 vCPUs (AMD EPYC, AMD EPYC 9755).", "single points in HSE06, then DD-PBE0, with the search for lower states, in our DFT code (111 atoms): 819 s on 16 vCPUs (AMD EPYC 9755).", "the free atom in r²SCAN, in our DFT code (1 atoms): 367 s on 8 vCPUs (AMD EPYC).", "the free atom in r²SCAN+rVV10, in our DFT code (1 atoms): 169 s on 8 vCPUs (AMD EPYC).", "the free atom in PBEsol, in our DFT code (1 atoms): 37 s on 8 vCPUs (AMD EPYC).", "the free atom in HSE06, in our DFT code (1 atoms): 197 s on 8 vCPUs (AMD EPYC).", "the free atom in DD-PBE0, in our DFT code (1 atoms): 132 s on 8 vCPUs (AMD EPYC).", "the guest's own crystal, relaxed in r²SCAN, in our DFT code (2 atoms): 24 s on 8 vCPUs (AMD EPYC).", "the guest's own crystal, relaxed in r²SCAN+rVV10, in our DFT code (2 atoms): 17 s on 8 vCPUs (AMD EPYC).", "the guest's own crystal, relaxed in PBEsol, in our DFT code (2 atoms): 10 s on 8 vCPUs (AMD EPYC)."]}